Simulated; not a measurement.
{"formula": "Ga2O3", "space_group": "R-3", "property": "orbital make-up of the electronic states", "method": {"name": "r²SCAN, with Löwdin's projections of the states", "program": "our DFT code", "known_error": "In our tests on 61 crystals, our DFT code and VASP agreed within 0.05 eV on a centre and 1 point on a share nine times in ten, but another choice of orbitals often changes a share by 10 to 60% of itself, and typically moves a centre by 0.1 eV, or by 0.3 for an early metal's d and 0.7 for a metal's p."}, "notes": ["Our DFT code projects the states on free atoms' orbitals, made orthogonal by Löwdin's method, and our own script averages over energy, so counts and shares are approximate.", "A shell's centre is the mean energy of the middle 80% of its filled states, over all its element's atoms, and its marks are the means around their 10% and 90% points. Its count includes its share of the bonds, so a formally empty shell has one too.", "What a shell has below the lowest energy that is counted, as in the 2s bands of N, O and F, is left out, so its count can be short.", "Energies are from the valence-band top, and states are counted down to −12 eV, or −17 for Ga 4s. A shell may have gaps between its marks, so its centre is a mean and needn't be a level. Weight in a distant band can pull a mark far out, and the centre too.", "The shares of the highest filled and the lowest empty state are means over any states that are degenerate with them. Those within 0.3 eV can differ, since a flatter band nearby can outweigh that state.", "The rest of the states lies in shells that aren't named, such as most elements' outer s, or in no orbital, as between the atoms.", "The remaining notes are on the crystal's structure and ground state.", "The gap in r²SCAN is typically 20 to 30% too narrow, by our tests."], "caution": "The crystal's structure or ground state is in some doubt; see the notes after the results.", "values": {"filled_shells": {"Ga 4s": {"electrons_per_atom": 0.5, "centre_eV": -5.35, "lower_mark_eV": -6.7, "upper_mark_eV": -2.9}, "Ga 4p": {"electrons_per_atom": 0.7, "centre_eV": -3.26, "lower_mark_eV": -5.3, "upper_mark_eV": -1.3}, "O 2p": {"electrons_per_atom": 4.9, "centre_eV": -2.15, "lower_mark_eV": -5.3, "upper_mark_eV": -0.3}}, "shares_within_0.3_eV_of_the_valence_band_top_percent": {"O 2p": 97, "Ga 4p": 1, "the rest": 3}, "shares_within_0.3_eV_of_the_conduction_band_bottom_percent": {"Ga 4s": 59, "O 2p": 5, "Ga 4p": 4, "the rest": 32}, "shares_of_the_highest_filled_state_percent": {"O 2p": 98, "the rest": 2}, "shares_of_the_lowest_empty_state_percent": {"Ga 4s": 64, "Ga 4p": 1, "O 2p": 1, "the rest": 34}}, "structure": {"cell": {"a": 5.024, "c": 13.85}, "sites": [["Ga", "3a", 0, 0, 0], ["Ga", "3b", 0, 0, 0.5], ["Ga", "6c", 0, 0, 0.2005], ["O", "18f", 0.0145, 0.3133, 0.0913]], "relaxed_in": "r²SCAN", "starting_structure": "a calculated one from the Alexandria database"}, "ground_state": {"method": "r²SCAN", "program": "our DFT code", "energy_above_hull_meV_per_atom": 88, "magnetic_order": "none"}, "notes_on_the_results": {"notes": ["The remaining notes are on the crystal's structure and ground state.", "The crystal lies 88 meV per atom above another structure of this formula, a measured one (COD 2004987) in space group C2/m."]}, "run_times": {"this_property": ["Our DFT code, r²SCAN single point with density of states (10 atoms, 6×6×6 k-mesh, 14×14×14 k-mesh for the density of states): 13 s on 16 vCPUs (AMD EPYC)."]}}